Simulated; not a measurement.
{"material": "ScSb on 3C-SiC(001)", "family": "contacts to silicon carbide", "design": {"semiconductor": "3C-SiC", "face": "(001)", "contact": "ScSb"}, "name": "ScSb on 3C-SiC(001)", "semiconductor": "3C-SiC", "semiconductor_face": "(001)", "contact": "ScSb", "contact_structure": "relaxed from COD 1527139", "contact_space_group": "Fm-3m", "spin": "none, so any magnetic order is left out", "terminating_element": null, "segregated_element": null, "method": "Periodic cells of alternating semiconductor and contact, each with two interfaces and its own orientation of the contact, which takes the strain. The learned potential PET-MAD chose each cell's endings and arrangement. Our DFT code then relaxed all but the semiconductor's middle in r²SCAN (PAW, 480 eV). A barrier joins r²SCAN's Fermi level to the bulk's HSE06 band edges through the electrostatic potential in that middle, with spin–orbit coupling in the valence edge. It and the interface energy are means of the cell's two interfaces. The interface energy is against the bulk semiconductor and the strained contact, whose strain energy is the learned potential's, at the chemical potentials given, which are in the middle of any range that is left free, and against the pure element for any added atoms. That with no reservoir has each cell at the potentials that favour it least, of those that the two crystals allow. A relaxation has settled once its forces are under 0.12 eV/Å and the next step promises under 0.03 eV, or once they are under 0.35 eV/Å and two steps have gained under 0.03 eV.", "check_against_measurements": {"summary": "This method failed its comparison with measurements on such contacts. Against 8 published barriers of cleanly laid or reacted contacts on bare 6H-SiC, it was 0.39 eV off (root mean square), and 0.18 eV too high on average. Seven more, on oxygen-covered 3C-SiC, were 0.71 eV too low. Over all 15, the difference between two contacts was 0.51 eV off, which is worse than the 0.41 eV of predicting none, and had the right sign in only 12 of 23 pairs that differ by 0.2 eV or more. Most compounds, and interface energies, are unchecked. The calculated gaps are 0.11 to 0.14 eV under the measured ones in Hara's thesis (Kyoto University). So these values are this method's, and aren't known to be a real contact's.", "properties": {}}, "notes": ["every interface is clean and at 0 K; the search lets the outer 3 to 4 Å of each crystal mix, which for a reactive metal can take up most or all of the contact, as that may be only 11 Å thick", "the search is short and can miss the lowest arrangement, and the barriers have no image lowering or band bending", "the k-mesh is shifted to leave out the zone's centre, so states at a band's very edge aren't sampled; a negative barrier means that the Fermi level lies in the band, and its size is rough", "VASP supplied the band edges' small steps from the k-mesh to the true extrema, and the spin–orbit shift"], "caution": "Some of these results are doubtful; see the notes after them.", "electron_barrier_eV": 0.54, "hole_barrier_eV": 1.68, "hse06_band_gap_eV": 2.22, "interface_energy_J_per_m2": 1.99, "interface_energy_with_no_reservoir_J_per_m2": 2.24, "values_are": "means over the cells", "cells_without_a_result": 0, "barrier_standard_error_eV": 0.31, "barrier_standard_error_is": "from these cells' scatter", "chemical_potentials_against_the_elements_eV": {"Si": -0.36, "C": -0.36, "Sc": -1.14, "Sb": -1.14}, "cells": [{"contact_face": "(100)", "contact_strains_percent": [4.7, 4.7], "area_angstrom2": 37.9, "formula": "C36Sb10Sc10Si40", "electron_barrier_eV": 0.23, "hole_barrier_eV": 1.99, "interface_energy_J_per_m2": 1.93, "rough_electron_barriers_at_the_semiconductors_upper_and_lower_faces_from_the_field_in_its_middle_eV": [-0.13, 0.58], "k_mesh": [4, 4, 1], "largest_force_eV_per_angstrom": 0.089, "relaxation_settled": true, "thickest_mixed_layer_angstrom": 0.0, "contact_atoms": 20, "contact_atoms_over_3.6_angstrom_from_the_semiconductors": 12, "structure_from_the_learned_potential": {"lattice_angstrom": [[6.157, 0.0, 0.0], [0.0, 6.157, 0.0], [-3.023, -3.088, 35.787]], "species": ["Sb", "Sb", "Sc", "Sc", "Sc", "Sc", "Sb", "Sb", "Si", "Si", "Si", "Si", "C", "C", "C", "C", "Si", "Si", "Si", "Si", "C", "C", "C", "C", "Si", "Si", "Si", "Si", "C", "C", "C", "C", "Si", "Si", "Si", "Si", "C", "C", "C", "C", "Si", "Si", "Si", "Si", "C", "C", "C", "C", "Si", "Si", "Si", "Si", "C", "C", "C", "C", "Si", "Si", "Si", "Si", "C", "C", "C", "C", "Si", "Si", "Si", "Si", "C", "C", "C", "C", "Si", "Si", "Si", "Si", "C", "C", "C", "C", "Si", "Si", "Si", "Si", "Sb", "Sb", "Sc", "Sc", "Sc", "Sc", "Sb", "Sb", "Sc", "Sb", "Sc", "Sb"], "cartesian_positions_angstrom": [[6.104, 1.556, -15.588], [3.026, 4.634, -15.588], [3.03, 1.554, -15.514], [6.109, 4.633, -15.514], [6.128, 1.552, -12.793], [3.05, 4.631, -12.793], [3.052, 1.553, -12.376], [6.131, 4.632, -12.376], [4.877, 1.544, -10.318], [1.799, 4.623, -10.318], [1.284, 1.545, -10.317], [4.362, 4.624, -10.318], [1.537, 3.085, -9.277], [4.616, 3.083, -9.277], [4.616, 0.006, -9.276], [1.538, 6.161, -9.277], [3.078, 3.069, -8.165], [6.156, 3.096, -8.165], [6.156, 6.148, -8.164], [3.078, 0.018, -8.164], [3.078, 4.621, -7.096], [-0.001, 1.544, -7.096], [6.156, 4.621, -7.083], [3.077, 1.543, -7.082], [1.541, 4.62, -5.987], [4.615, 4.62, -5.986], [4.62, 1.541, -5.986], [1.536, 1.541, -5.986], [1.539, 0.002, -4.906], [1.539, 3.081, -4.907], [4.617, 0.002, -4.906], [4.617, 3.08, -4.907], [3.079, 3.079, -3.81], [3.079, 0.0, -3.81], [6.157, 3.079, -3.81], [6.157, 0.0, -3.81], [3.079, 4.618, -2.721], [3.079, 1.539, -2.721], [6.157, 4.618, -2.721], [6.157, 1.539, -2.721], [4.618, 1.539, -1.633], [4.618, 4.618, -1.633], [1.539, 1.539, -1.633], [1.539, 4.618, -1.633], [4.618, 3.079, -0.544], [4.618, 0.0, -0.544], [1.539, 3.079, -0.544], [1.539, 0.0, -0.544], [0.0, 0.0, 0.544], [0.0, 3.079, 0.544], [3.079, 0.0, 0.544], [3.079, 3.079, 0.544], [0.0, 1.539, 1.633], [0.0, 4.618, 1.633], [3.079, 1.539, 1.633], [3.079, 4.618, 1.633], [1.539, 4.618, 2.721], [1.539, 1.539, 2.721], [4.618, 4.618, 2.721], [4.618, 1.539, 2.721], [1.539, 0.0, 3.81], [1.539, 3.079, 3.81], [4.618, 0.0, 3.81], [4.618, 3.079, 3.81], [3.079, 3.078, 4.89], [3.079, -0.004, 4.89], [6.158, 3.074, 4.89], [6.158, 0.001, 4.89], [6.158, 4.616, 5.986], [3.08, 1.537, 5.987], [6.158, 1.537, 6.001], [3.08, 4.615, 6.0], [4.633, 4.614, 7.068], [1.555, 1.536, 7.069], [4.604, 1.536, 7.069], [1.526, 4.614, 7.068], [1.539, -0.004, 8.182], [4.617, 6.153, 8.182], [1.539, 3.076, 8.182], [4.618, 3.076, 8.182], [3.078, 5.897, 9.221], [3.078, 3.331, 9.222], [6.157, 0.252, 9.223], [6.157, 2.818, 9.221], [0.011, 4.619, 11.275], [3.089, 1.541, 11.275], [3.09, 4.619, 11.706], [0.011, 1.541, 11.706], [6.161, 4.627, 14.416], [3.083, 1.549, 14.416], [6.16, 1.552, 14.499], [3.081, 4.63, 14.499], [0.006, 1.543, 17.349], [0.004, 4.625, 17.347], [3.084, 4.621, 17.349], [3.082, 1.546, 17.346]]}, "structure_relaxed_in_r2scan": {"lattice_angstrom": [[6.157, 0.0, 0.0], [0.0, 6.157, 0.0], [-2.096, -2.959, 35.993]], "species": ["Sb", "Sb", "Sc", "Sc", "Sc", "Sc", "Sb", "Sb", "Si", "Si", "Si", "Si", "C", "C", "C", "C", "Si", "Si", "Si", "Si", "C", "C", "C", "C", "Si", "Si", "Si", "Si", "C", "C", "C", "C", "Si", "Si", "Si", "Si", "C", "C", "C", "C", "Si", "Si", "Si", "Si", "C", "C", "C", "C", "Si", "Si", "Si", "Si", "C", "C", "C", "C", "Si", "Si", "Si", "Si", "C", "C", "C", "C", "Si", "Si", "Si", "Si", "C", "C", "C", "C", "Si", "Si", "Si", "Si", "C", "C", "C", "C", "Si", "Si", "Si", "Si", "Sb", "Sb", "Sc", "Sc", "Sc", "Sc", "Sb", "Sb", "Sc", "Sb", "Sc", "Sb"], "cartesian_positions_angstrom": [[5.165, 1.543, -15.756], [2.09, 4.62, -15.756], [2.095, 1.539, -15.688], [5.18, 4.624, -15.687], [5.373, 1.541, -12.913], [2.296, 4.619, -12.913], [2.301, 1.54, -12.678], [5.38, 4.619, -12.677], [4.874, 1.539, -10.338], [1.795, 4.618, -10.339], [1.207, 1.539, -10.294], [4.285, 4.618, -10.294], [1.543, 3.077, -9.268], [4.621, 3.08, -9.268], [4.621, -0.002, -9.267], [1.543, 6.158, -9.268], [3.078, 3.054, -8.18], [6.157, 3.102, -8.18], [6.157, 6.133, -8.18], [3.078, 0.024, -8.18], [3.078, 4.617, -7.098], [-0.001, 1.539, -7.098], [6.162, 4.617, -7.07], [3.084, 1.539, -7.069], [1.545, 4.618, -5.992], [4.615, 4.618, -5.995], [4.624, 1.539, -5.992], [1.536, 1.539, -5.995], [1.54, 0.0, -4.899], [1.54, 3.078, -4.899], [4.618, -0.001, -4.899], [4.618, 3.079, -4.899], [3.079, 3.079, -3.81], [3.079, 0.0, -3.81], [6.157, 3.079, -3.81], [6.157, 0.0, -3.81], [3.079, 4.618, -2.721], [3.079, 1.539, -2.721], [6.157, 4.618, -2.721], [6.157, 1.539, -2.721], [4.618, 1.539, -1.633], [4.618, 4.618, -1.633], [1.539, 1.539, -1.633], [1.539, 4.618, -1.633], [4.618, 3.079, -0.544], [4.618, 0.0, -0.544], [1.539, 3.079, -0.544], [1.539, 0.0, -0.544], [0.0, 0.0, 0.544], [0.0, 3.079, 0.544], [3.079, 0.0, 0.544], [3.079, 3.079, 0.544], [0.0, 1.539, 1.633], [0.0, 4.618, 1.633], [3.079, 1.539, 1.633], [3.079, 4.618, 1.633], [1.539, 4.618, 2.721], [1.539, 1.539, 2.721], [4.618, 4.618, 2.721], [4.618, 1.539, 2.721], [1.539, 0.0, 3.81], [1.539, 3.079, 3.81], [4.618, 0.0, 3.81], [4.618, 3.079, 3.81], [3.078, 3.08, 4.899], [3.078, -0.003, 4.899], [6.157, 3.076, 4.899], [6.157, 0.002, 4.898], [6.157, 4.617, 5.992], [3.078, 1.538, 5.992], [6.156, 1.538, 5.999], [3.078, 4.617, 5.999], [4.626, 4.617, 7.085], [1.548, 1.538, 7.085], [4.607, 1.538, 7.085], [1.528, 4.617, 7.086], [1.54, -0.001, 8.185], [4.614, 6.156, 8.184], [1.535, 3.077, 8.185], [4.619, 3.077, 8.184], [3.077, 5.986, 9.266], [3.077, 3.252, 9.261], [6.155, 0.173, 9.261], [6.155, 2.906, 9.266], [-0.002, 4.717, 11.433], [3.075, 1.638, 11.433], [3.074, 4.712, 11.623], [-0.004, 1.634, 11.624], [6.124, 4.746, 14.432], [3.07, 1.665, 14.431], [6.138, 1.667, 14.482], [3.051, 4.745, 14.482], [-0.031, 1.663, 17.352], [-0.023, 4.741, 17.368], [3.062, 4.736, 17.352], [3.05, 1.66, 17.368]]}}, {"contact_face": "(311)", "contact_strains_percent": [4.7, -5.3], "area_angstrom2": 56.9, "formula": "C54Sb14Sc14Si58", "electron_barrier_eV": 0.85, "hole_barrier_eV": 1.37, "interface_energy_J_per_m2": 2.06, "rough_electron_barriers_at_the_semiconductors_upper_and_lower_faces_from_the_field_in_its_middle_eV": [0.73, 0.96], "k_mesh": [4, 4, 1], "largest_force_eV_per_angstrom": 0.047, "relaxation_settled": true, "thickest_mixed_layer_angstrom": 0.0, "contact_atoms": 28, "contact_atoms_over_3.6_angstrom_from_the_semiconductors": 18, "structure_from_the_learned_potential": {"lattice_angstrom": [[3.079, 6.157, 0.0], [-6.157, 6.157, 0.0], [-3.138, -0.167, 33.94]], "species": ["Sb", "Sb", "Sc", "Sc", "Sb", "Sb", "Sc", "Si", "Si", "Si", "Si", "Si", "C", "C", "C", "C", "C", "C", "Si", "Si", "Si", "Si", "Si", "Si", "C", "C", "C", "C", "C", "C", "Si", "Si", "Si", "Si", "Si", "Si", "C", "C", "C", "C", "C", "C", "Si", "Si", "Si", "Si", "Si", "Si", "C", "C", "C", "C", "C", "C", "Si", "Si", "Si", "Si", "Si", "Si", "C", "C", "C", "C", "C", "C", "Si", "Si", "Si", "Si", "Si", "Si", "C", "C", "C", "C", "C", "C", "Si", "Si", "Si", "Si", "Si", "Si", "C", "C", "C", "C", "C", "C", "Si", "Si", "Si", "Si", "Si", "Si", "C", "C", "C", "C", "C", "C", "Si", "Si", "Si", "Si", "Si", "Si", "C", "C", "C", "C", "C", "C", "Si", "Si", "Si", "Si", "Si", "Sc", "Sb", "Sb", "Sc", "Sc", "Sb", "Sb", "Sc", "Sc", "Sb", "Sb", "Sc", "Sc", "Sb", "Sb", "Sc", "Sc", "Sb", "Sb", "Sc", "Sc"], "cartesian_positions_angstrom": [[-0.058, 4.05, -13.908], [-3.108, 7.103, -13.846], [0.243, 1.324, -13.052], [-2.813, 4.387, -13.001], [0.417, 7.747, -12.296], [-3.067, 10.823, -12.156], [-2.048, 7.703, -10.838], [-4.918, 7.71, -10.35], [-1.405, 4.639, -10.338], [-4.327, 4.611, -10.329], [1.194, 4.622, -10.318], [-1.228, 1.522, -10.24], [-1.535, 9.261, -9.301], [-1.55, 6.165, -9.281], [-4.599, 6.162, -9.27], [1.51, 3.096, -9.255], [1.539, 6.132, -9.236], [-1.522, 3.077, -9.236], [-3.059, 9.252, -8.212], [-0.027, 9.221, -8.204], [-0.04, 6.194, -8.192], [-3.048, 6.17, -8.178], [-3.067, 12.277, -8.163], [-0.003, 3.092, -8.121], [-3.074, 7.712, -7.093], [-3.082, 4.617, -7.09], [-0.006, 7.708, -7.081], [0.003, 1.525, -7.078], [-3.078, 10.76, -7.073], [-0.001, 4.644, -7.068], [-4.61, 7.696, -5.993], [-4.612, 4.614, -5.992], [1.535, 7.696, -5.992], [-1.547, 4.625, -5.993], [-1.542, 7.705, -5.992], [1.538, 4.623, -5.986], [-1.539, 3.082, -4.902], [-1.542, 6.163, -4.899], [-1.539, 9.238, -4.895], [-4.616, 6.157, -4.901], [1.539, 3.079, -4.9], [1.539, 6.161, -4.897], [3.079, 6.157, -3.81], [0.0, 3.079, -3.81], [0.0, 6.157, -3.81], [0.0, 9.236, -3.81], [-3.079, 6.157, -3.81], [-3.079, 9.236, -3.81], [0.0, 1.539, -2.721], [0.0, 4.618, -2.721], [0.0, 7.696, -2.721], [-3.079, 4.618, -2.721], [-3.079, 7.696, -2.721], [-3.079, 10.775, -2.721], [-1.539, 10.775, -1.633], [-4.618, 7.696, -1.633], [1.539, 4.618, -1.633], [1.539, 7.696, -1.633], [-1.539, 4.618, -1.633], [-1.539, 7.696, -1.633], [-4.618, 6.157, -0.544], [1.539, 3.079, -0.544], [1.539, 6.157, -0.544], [-1.539, 3.079, -0.544], [-1.539, 6.157, -0.544], [-1.539, 9.236, -0.544], [0.0, 9.236, 0.544], [-3.079, 6.157, 0.544], [-3.079, 9.236, 0.544], [3.079, 6.157, 0.544], [0.0, 3.079, 0.544], [0.0, 6.157, 0.544], [-3.079, 4.618, 1.633], [-3.079, 7.696, 1.633], [-3.079, 10.775, 1.633], [0.0, 1.539, 1.633], [0.0, 4.618, 1.633], [0.0, 7.696, 1.633], [1.539, 7.696, 2.721], [-1.539, 4.618, 2.721], [-1.539, 7.696, 2.721], [-1.539, 10.775, 2.721], [-4.618, 7.696, 2.721], [1.539, 4.618, 2.721], [-1.539, 3.079, 3.81], [-1.539, 6.157, 3.81], [-1.539, 9.236, 3.81], [-4.618, 6.157, 3.81], [1.539, 3.079, 3.81], [1.539, 6.157, 3.81], [3.076, 6.158, 4.901], [0.002, 3.072, 4.904], [0.007, 6.152, 4.903], [-0.004, 9.235, 4.9], [-3.082, 6.155, 4.904], [-3.077, 9.233, 4.904], [-3.075, 10.775, 5.986], [0.008, 7.697, 5.988], [-3.103, 4.612, 5.989], [0.02, 4.609, 5.991], [-0.01, 1.536, 5.996], [-3.074, 7.696, 5.999], [-1.544, 4.614, 7.034], [-1.516, 7.682, 7.078], [-4.631, 7.664, 7.085], [1.581, 4.639, 7.108], [1.531, 7.682, 7.112], [-1.576, 10.803, 7.114], [-1.549, 6.133, 8.15], [1.539, 6.158, 8.18], [-1.547, 3.105, 8.169], [-1.528, 9.218, 8.177], [-4.633, 6.165, 8.189], [-4.596, 9.215, 8.178], [0.013, 5.856, 9.162], [-3.052, 8.899, 9.224], [-3.105, 6.042, 9.242], [-3.076, 3.408, 9.246], [0.002, 3.36, 9.265], [-0.021, 0.506, 9.741], [-0.024, 7.63, 11.046], [-3.111, 10.387, 11.237], [0.262, 4.174, 11.962], [-2.831, 7.48, 11.932], [0.597, 1.436, 12.816], [-2.43, 4.676, 12.786], [-2.057, 11.038, 13.832], [0.927, 8.062, 13.783], [-1.874, 8.262, 14.651], [1.235, 5.227, 14.594], [-4.663, 8.599, 15.512], [-1.541, 5.466, 15.503], [-4.352, 5.799, 16.436], [-1.294, 2.672, 16.43], [2.098, 6.038, 17.363], [-1.019, 9.16, 17.351], [-3.816, 9.424, 18.276], [-0.692, 6.353, 18.206], [-0.473, 3.53, 19.051], [-3.488, 6.584, 19.062]]}, "structure_relaxed_in_r2scan": {"lattice_angstrom": [[3.079, 6.157, 0.0], [-6.157, 6.157, 0.0], [-3.131, -0.142, 33.975]], "species": ["Sb", "Sb", "Sc", "Sc", "Sb", "Sb", "Sc", "Si", "Si", "Si", "Si", "Si", "C", "C", "C", "C", "C", "C", "Si", "Si", "Si", "Si", "Si", "Si", "C", "C", "C", "C", "C", "C", "Si", "Si", "Si", "Si", "Si", "Si", "C", "C", "C", "C", "C", "C", "Si", "Si", "Si", "Si", "Si", "Si", "C", "C", "C", "C", "C", "C", "Si", "Si", "Si", "Si", "Si", "Si", "C", "C", "C", "C", "C", "C", "Si", "Si", "Si", "Si", "Si", "Si", "C", "C", "C", "C", "C", "C", "Si", "Si", "Si", "Si", "Si", "Si", "C", "C", "C", "C", "C", "C", "Si", "Si", "Si", "Si", "Si", "Si", "C", "C", "C", "C", "C", "C", "Si", "Si", "Si", "Si", "Si", "Si", "C", "C", "C", "C", "C", "C", "Si", "Si", "Si", "Si", "Si", "Sc", "Sb", "Sb", "Sc", "Sc", "Sb", "Sb", "Sc", "Sc", "Sb", "Sb", "Sc", "Sc", "Sb", "Sb", "Sc", "Sc", "Sb", "Sb", "Sc", "Sc"], "cartesian_positions_angstrom": [[-0.12, 4.037, -13.948], [-3.159, 7.096, -13.896], [0.235, 1.347, -12.987], [-2.89, 4.397, -12.925], [0.404, 7.727, -12.3], [-3.131, 10.818, -12.176], [-2.034, 7.679, -10.799], [-4.892, 7.704, -10.351], [-1.381, 4.633, -10.355], [-4.373, 4.614, -10.32], [1.219, 4.623, -10.273], [-1.239, 1.524, -10.226], [-1.534, 9.261, -9.296], [-1.539, 6.148, -9.266], [-4.612, 6.155, -9.266], [1.512, 3.088, -9.239], [1.548, 6.141, -9.222], [-1.516, 3.076, -9.242], [-3.06, 9.246, -8.2], [-0.016, 9.221, -8.201], [-0.037, 6.194, -8.176], [-3.048, 6.163, -8.178], [-3.062, 12.273, -8.146], [-0.003, 3.088, -8.114], [-3.073, 7.706, -7.092], [-3.08, 4.612, -7.089], [-0.001, 7.709, -7.074], [0.006, 1.523, -7.071], [-3.08, 10.757, -7.064], [-0.002, 4.64, -7.064], [-4.608, 7.694, -5.99], [-4.61, 4.611, -5.991], [1.538, 7.695, -5.987], [-1.547, 4.623, -5.99], [-1.541, 7.703, -5.991], [1.536, 4.62, -5.982], [-1.539, 3.08, -4.899], [-1.542, 6.162, -4.898], [-1.538, 9.235, -4.894], [-4.614, 6.154, -4.9], [1.539, 3.077, -4.897], [1.539, 6.159, -4.894], [3.079, 6.157, -3.81], [0.0, 3.079, -3.81], [0.0, 6.157, -3.81], [0.0, 9.236, -3.81], [-3.079, 6.157, -3.81], [-3.079, 9.236, -3.81], [0.0, 1.539, -2.721], [0.0, 4.618, -2.721], [0.0, 7.696, -2.721], [-3.079, 4.618, -2.721], [-3.079, 7.696, -2.721], [-3.079, 10.775, -2.721], [-1.539, 10.775, -1.633], [-4.618, 7.696, -1.633], [1.539, 4.618, -1.633], [1.539, 7.696, -1.633], [-1.539, 4.618, -1.633], [-1.539, 7.696, -1.633], [-4.618, 6.157, -0.544], [1.539, 3.079, -0.544], [1.539, 6.157, -0.544], [-1.539, 3.079, -0.544], [-1.539, 6.157, -0.544], [-1.539, 9.236, -0.544], [0.0, 9.236, 0.544], [-3.079, 6.157, 0.544], [-3.079, 9.236, 0.544], [3.079, 6.157, 0.544], [0.0, 3.079, 0.544], [0.0, 6.157, 0.544], [-3.079, 4.618, 1.633], [-3.079, 7.696, 1.633], [-3.079, 10.775, 1.633], [0.0, 1.539, 1.633], [0.0, 4.618, 1.633], [0.0, 7.696, 1.633], [1.539, 7.696, 2.721], [-1.539, 4.618, 2.721], [-1.539, 7.696, 2.721], [-1.539, 10.775, 2.721], [-4.618, 7.696, 2.721], [1.539, 4.618, 2.721], [-1.539, 3.079, 3.81], [-1.539, 6.157, 3.81], [-1.539, 9.236, 3.81], [-4.618, 6.157, 3.81], [1.539, 3.079, 3.81], [1.539, 6.157, 3.81], [3.076, 6.161, 4.897], [0.003, 3.074, 4.9], [0.008, 6.154, 4.899], [-0.003, 9.235, 4.895], [-3.082, 6.157, 4.899], [-3.078, 9.232, 4.897], [-3.077, 10.775, 5.974], [0.01, 7.698, 5.988], [-3.098, 4.613, 5.983], [0.022, 4.609, 5.988], [-0.01, 1.539, 5.996], [-3.074, 7.698, 5.995], [-1.54, 4.616, 7.028], [-1.516, 7.677, 7.07], [-4.631, 7.666, 7.08], [1.582, 4.636, 7.092], [1.533, 7.685, 7.108], [-1.578, 10.803, 7.09], [-1.539, 6.133, 8.146], [1.538, 6.154, 8.176], [-1.538, 3.113, 8.166], [-1.534, 9.219, 8.166], [-4.623, 6.156, 8.167], [-4.602, 9.22, 8.181], [0.012, 5.881, 9.161], [-3.058, 8.97, 9.2], [-3.098, 6.012, 9.219], [-3.077, 3.396, 9.206], [0.006, 3.351, 9.283], [-0.001, 0.494, 9.707], [-0.018, 7.679, 11.054], [-3.109, 10.38, 11.26], [0.232, 4.221, 11.942], [-2.809, 7.476, 11.986], [0.6, 1.501, 12.839], [-2.435, 4.717, 12.866], [-2.092, 11.105, 13.866], [0.935, 8.076, 13.8], [-1.877, 8.299, 14.666], [1.213, 5.232, 14.605], [-4.67, 8.61, 15.56], [-1.547, 5.514, 15.58], [-4.363, 5.811, 16.465], [-1.303, 2.699, 16.446], [2.075, 6.068, 17.39], [-1.03, 9.173, 17.358], [-3.823, 9.45, 18.293], [-0.71, 6.383, 18.25], [-0.497, 3.562, 19.091], [-3.533, 6.617, 19.108]]}}], "notes_on_the_results": {"notes": ["at electron barriers under 0.02 eV the Fermi level is inside r²SCAN's own conduction band, whose electrons may hold the barrier up", "the search could add or remove atoms at the chemical potentials given, as if from a reservoir, and the interface energy includes what that gained; had the two crystals been their only source, with pure elements left over, the same cells would give 2.24 J/m², or less if those elements reacted in turn"]}, "run_times": ["structure search with the learned potential PET-MAD, 2 runs (96 to 140 atoms): 427 to 725 s each on 16 vCPUs (AMD EPYC).", "r²SCAN relaxation in our DFT code, 2 runs (96 to 140 atoms): 173 to 202 s each on 16 vCPUs (Intel Xeon).", "r²SCAN single point in our DFT code (96 atoms): 157 s on 16 vCPUs (Intel Xeon).", "r²SCAN single point in our DFT code (140 atoms): 115 s on 16 vCPUs (Intel Xeon)."]}